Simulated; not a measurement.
{"formula": "Rb2CuBr4", "space_group": "P4/mmm", "property": "refractive index and optical absorption", "method": {"name": "r²SCAN+rVV10 by independent particles, moved to HSE06's gap, without excitons, local fields, phonons or spin–orbit coupling", "program": "dft", "known_error": "We have no test on magnets, and in our tests on 54 other crystals with direct gaps over 1.2 eV, it missed the refractive index measured below the gap by 3% on average."}, "notes": ["The onsets share the error of HSE06's gap. In our tests on 44 magnetic insulators of 3d metals, HSE06 missed the measured gap, mostly an edge of absorption, by 0.7 eV on average, and was usually too wide.", "The remaining notes are on the crystal's structure and ground state.", "Without a U, the gap in r²SCAN+rVV10 of a compound with moments on an open d shell can be several times too narrow.", "r²SCAN+rVV10 can choose the wrong magnetic order, or give one to a crystal that really has none."], "caution": "Some of these results are doubtful; see the notes after them.", "structure": {"cell": {"a": 7.549, "c": 4.425}, "sites": [["Rb", "2e", 0, 0.5, 0.5], ["Cu", "1a", 0, 0, 0], ["Br", "4j", 0.2275, 0.2275, 0]], "relaxed_in": "r²SCAN+rVV10", "starting_structure": "a calculated one, made by putting other elements into a structure from the Materials Project or the Crystallography Open Database and relaxing it with the learned potential PET-OMat"}, "values": {"refractive_index_at_long_wavelengths": 1.78, "electronic_permittivity": 3.18, "refractive_index_at_589_nm": 2.1, "refractive_index_at_589_nm_by_polarisation": {"across c": 2.31, "along c": 1.63}, "birefringence_at_long_wavelengths": 0.269, "birefringence_at_589_nm": 0.682, "abbe_number": null, "onset_of_direct_absorption_at_1_per_μm_eV": 2.27, "onset_above_band_gap_eV": 0.05, "onset_of_direct_absorption_at_10_per_μm_eV": 2.27, "direct_absorption_at_589_nm_per_μm": 0, "efficiency_of_an_ideal_solar_cell_0.5_μm_thick_by_direct_absorption_percent": 12.4}, "ground_state": {"method": "r²SCAN+rVV10", "program": "dft", "energy_above_hull_meV_per_atom": 25, "magnetic_order": "antiferromagnetic"}, "notes_on_the_results": {"notes": ["Every transition is moved up by 1.25 eV, which makes the least direct gap 2.27 eV, as in HSE06. The band gap in HSE06 is 2.22 eV, and without phonons nothing is absorbed between the two.", "The transition across r²SCAN+rVV10's least direct gap is forbidden or nearly so: its Kane energy 2|p|²/m is under 0.01 eV. The first transition at that point whose mean Kane energy is 1 eV or more lies 2.46 eV higher. But absorption is strong just above that gap, so the transition across the least direct gap doesn't describe the edge.", "Some polarisation reaches 1 per μm at 2.27 eV, but from 4.08 to 4.63 eV none does, and only at 6.29 eV do they all. By axis, it is first reached at 2.27 eV across c and 6.29 eV along c. In between, the strongest absorption falls back to 0.00 per μm, at 2.58 eV.", "Up to 9 eV, the mean ε₂, smoothed by 0.1 eV, has peaks of 3.0 at 2.3 eV, 2.2 at 3.2 eV, 3.5 at 4.8 eV and 1.5 at 7.2 eV.", "The mean index doesn't rise from 656 nm to 486, where it is 1.95 and 1.50, so it has no Abbe number.", "Sunlight (AM1.5G) offers 10.2 mA/cm² above the band gap of 2.22 eV, of which a film 500 nm thick on a mirror, with no reflection at its front, absorbs 7.0. With only the radiative loss of a perfect absorber with that gap, a film's efficiency would be 12.4%. That is as uncertain as the absorption near the edge.", "The shift exceeds the gap that it corrects, so the strength of the absorption near the edge is uncertain. Where that absorption is strong, the index is uncertain too, even at long wavelengths. In a magnet one shift for all transitions is crude, and those within an ion's own shell, which colour many such crystals, are missing.", "A weaker band lies below the main absorption, and the onset at 1 per μm may be either's.", "The remaining notes are on the crystal's structure and ground state.", "Another structure of this formula, one built by analogy in space group Cmce, lies 18 meV per atom below the crystal."]}, "run_times": {"this_property": ["HSE06 single point with band energies (14 atoms, 3×3×3 k-mesh, bands at 5 k-points, spin-polarised): 34 s on 16 vCPUs (AMD EPYC).", "r²SCAN+rVV10 single point with independent-particle optics (14 atoms, 96 k-points, 48-point k-mesh for the optics, 151 bands, k·p interpolation between the k-points, spin-polarised): 39 s on 16 vCPUs (AMD EPYC).", "r²SCAN+rVV10 single point with independent-particle optics (14 atoms, 96 k-points, 1 k-point for the optics, 24 empty bands, spin-polarised): 40 s on 16 vCPUs (AMD EPYC).", "Together these used 30 vCPU-minutes."]}}